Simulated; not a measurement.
{"formula": "NiPtO4", "space_group": "I4_1md", "property": "orbital make-up of the electronic states", "method": {"name": "r²SCAN+U (U = 2.4 eV on Ni), with Löwdin's projections of the states", "program": "our DFT code", "known_error": "In our tests on eleven compounds of Cr to Ni, VASP's U, which acts on other orbitals than our DFT code's, gave the d states 1 to 9 points more of the valence edge, in one made the lowest empty state another band's, and moved the d states' centre up by up to 0.4 eV and the anion's p down by up to 0.6 in the five where those were compared, while another choice of orbitals often changes a share by 10 to 60% of itself."}, "notes": ["Our DFT code projects the states on free atoms' orbitals, made orthogonal by Löwdin's method, and our own script averages over energy, so counts and shares are approximate.", "A shell's centre is the mean energy of the middle 80% of its filled states, over all its element's atoms, and its marks are the means around their 10% and 90% points. Its count includes its share of the bonds, so a formally empty shell has one too.", "What a shell has below the lowest energy that is counted, as in the 2s bands of N, O and F, is left out, so its count can be short.", "Energies are from the Fermi level, and states are counted down to −12 eV. A shell may have gaps between its marks, so its centre is a mean and needn't be a level. Weight in a distant band can pull a mark far out, and the centre too.", "The U lowers the filled states of the shell that it acts on and raises the empty ones, so these figures depend on its size.", "Densities of states are of both spins, and are converged to about 5%, except beside narrow peaks and in dips. Those at the Fermi level are averaged over about 0.1 eV, so beside a steep edge they take in its tail.", "The rest of the states lies in shells that aren't named, such as most elements' outer s, or in no orbital, as between the atoms. Most metals' empty p shells aren't projected on, so their neighbours' counts and shares take in part of that weight.", "These states are calculated without spin–orbit coupling, which would split Pt 5d.", "The remaining notes are on the crystal's structure and ground state.", "r²SCAN+U can choose the wrong magnetic order, or give one to a crystal that really has none."], "caution": "The crystal's structure or ground state is in some doubt; see the notes after the results.", "structure": {"cell": {"a": 6.282, "c": 6.188}, "sites": [["Ni", "4a", 0, 0, 0], ["Pt", "4a", 0, 0, 0.4868], ["O", "8b", 0, 0.1923, 0.7418], ["O", "8b", 0, 0.1968, 0.243]], "relaxed_in": "r²SCAN+U (U = 2.4 eV on Ni)", "starting_structure": "a calculated one from the Alexandria database"}, "values": {"filled_shells": {"Ni 3d": {"electrons_per_atom": 8.0, "centre_eV": -3.43, "lower_mark_eV": -6.1, "upper_mark_eV": -1.4}, "Pt 5d": {"electrons_per_atom": 7.3, "centre_eV": -4.78, "lower_mark_eV": -7.7, "upper_mark_eV": -1.1}, "O 2p": {"electrons_per_atom": 4.9, "centre_eV": -3.73, "lower_mark_eV": -7.3, "upper_mark_eV": -0.8}}, "states_at_the_fermi_level_per_eV_per_atom": 0.37, "mean_states_per_eV_per_atom_in_ranges_from_the_fermi_level": {"−1.5 to 0 eV": 0.7, "−0.3 to 0 eV": 0.63, "0 to 0.3 eV": 0.27, "0 to 1.5 eV": 0.22}, "shares_at_the_fermi_level_percent": {"O 2p": 65, "Pt 5d": 18, "Ni 3d": 14, "the rest": 3}, "states_at_the_fermi_level_per_eV_per_atom_of_its_element": {"Ni 3d": 0.31, "Pt 5d": 0.4, "O 2p": 0.36}}, "ground_state": {"method": "r²SCAN+U", "program": "our DFT code", "energy_above_hull_meV_per_atom": 36, "magnetic_order": "ferromagnetic"}, "notes_on_the_results": {"notes": ["Within 1.5 eV of the Fermi level the density of states, per eV and atom and averaged over about 0.1 eV, is highest (0.93) at −1.40 eV. Within 1.5 eV of the Fermi level it is lowest (0.002) at the upper end of that range.", "The remaining notes are on the crystal's structure and ground state.", "The electrons with a U may settle in several states, and this is the lowest that a search found in this cell.", "The crystal comes out as a metal with its U, which suits insulators: a U favours moments, and an order of charges or orbitals that would open a gap can be missed."]}, "run_times": {"this_property": ["Our DFT code, r²SCAN+U single point with density of states (12 atoms, 8×8×8 k-mesh, 15×15×15 k-mesh for the density of states, spin-polarised): 69 s on 16 vCPUs (AMD EPYC)."]}}